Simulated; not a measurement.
{"formula": "Cs3Y2Br9", "space_group": "R-3c", "property": "band gap", "method": {"name": "HSE06, without phonons or spin–orbit coupling, but for the values that name the coupling", "program": "dft", "known_error": "In our tests on ten ionic halides to which it gave 4 to 6 eV, HSE06 was 1.1 to 2.6 eV narrower than the measured band gap."}, "structure": {"cell": {"a": 13.521, "c": 19.125}, "sites": [["Cs", "18e", 0.3379, 0, 0.25], ["Y", "12c", 0, 0, 0.149], ["Br", "18e", 0.8408, 0, 0.25], ["Br", "36f", 0.0064, 0.1805, 0.4157]], "relaxed_in": "r²SCAN+rVV10", "starting_structure": "a measured one from the Crystallography Open Database"}, "values": {"band_gap_eV": 5.09, "gap_type": "direct", "valence_top_at": "Γ", "conduction_bottom_at": "Γ", "least_direct_gap_eV": 5.09, "band_gap_with_spin_orbit_eV": 5.06}, "ground_state": {"method": "r²SCAN+rVV10", "program": "dft", "energy_above_hull_meV_per_atom": 0, "band_gap_eV": 4.35, "magnetic_order": "none"}, "notes_on_the_results": {"notes": ["The gap with spin–orbit coupling is HSE06's, less the 0.03 eV that the coupling takes from the gap in r²SCAN on this structure."]}, "run_times": {"this_property": ["HSE06 single point with band energies (28 atoms, 9 k-points, bands at 3 k-points): 31 s on 32 vCPUs (AMD EPYC).", "r²SCAN single point (28 atoms, 3×3×3 k-mesh): 25 s on 4 vCPUs (AMD EPYC).", "r²SCAN single point (28 atoms, 50 k-points): 14 s on 16 vCPUs (AMD EPYC).", "r²SCAN single point with band energies, 2 runs (28 atoms, 3×3×3 k-mesh): 10 s (bands at 3 k-points) and 18 s (bands at 24 k-points) on 16 vCPUs (AMD EPYC).", "r²SCAN+SOC single point with band energies (28 atoms, 3×3×3 k-mesh, with a search for the band edges over many further k-points): 32 s on 16 vCPUs (AMD EPYC).", "Together these used 38 vCPU-minutes.", "Of these, the runs added for a study of the band edges with spin–orbit coupling (methods run: r²SCAN, r²SCAN+SOC) used 21 vCPU-minutes.", "A calculation may also rest on runs that weren't added for it."]}}